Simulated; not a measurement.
{"fragment": "CH3O", "formula": "CH3O", "covered_by": "Si*, 24 in the cell, or 15.6 a nm²", "face": "NbSi₂(10-12)", "about": "Part of a network of reactions for the thermal atomic layer deposition of NbSi2 on itself. The slab was cut from the crystal at rev-vdW-DF2's lattice (a = 4.810, c = 6.607 Å), and is 7.6 Å thick, with its lowest 52% of atoms held and Si outermost. In rev-vdW-DF2 it had the lowest surface energy, by only 1 to 3%, of 24 endings of 6 low-index faces that aren't polar, each in its smallest cell, at chemical potentials midway between those of the film's equilibria with its two neighbouring solids. In rev-vdW-DF2's tests of this slab with Cl, CO and an adatom, a finer k-mesh than the energies' moved an energy of adsorption by up to 0.006 eV (0.5%), a wider cell (where the site was the same) by 0.01 eV (1.0%), and more held layers by 0.03 eV (2.5%), where the percentages are of those energies' mean size.", "method": "Plane-wave PAW DFT in our DFT code. rev-vdW-DF2 made the structures and vibrations, from starts that learned potentials proposed, and r²SCAN+rVV10, optB88-vdW and RPBE are single points on those structures. optB88-vdW is close kin to rev-vdW-DF2, so their agreement shows little. RPBE has no dispersion, so it binds large fragments too weakly, to the slab and to each other. A star marks what is adsorbed. Energies are electronic, with no zero-point energy unless they say so. PET-MAD ran with D3 dispersion. The slab is Nb27Si60, with its lowest 45 atoms held, in a cell of 1.53 nm² by 27.5 Å, with a dipole correction. Its k-mesh is 2×2 shifted for structures and 3×3 shifted for energies, which are extrapolated from a Gaussian smearing of 0.2 eV. Each energy had a search for lower electronic states. rev-vdW-DF2's also tested for a magnet, and the other methods have spin only where it found one. In a bond or a structure the slab's atoms are marked (s) and the layer's (l), and z is from the slab's highest atom under the layer alone. Atoms count as bonded within 1.22 times the sum of their covalent radii plus 0.1 Å, and hollows of different stacking aren't told apart. Wavenumbers are with the slab held still, so by the reduced mass the stretch of a bond to one of its atoms is too low, by up to about half where that atom is much the lighter. The layer is held still too, so the stretch of a heavy atom's bond to one of its light atoms can be several times too low. The layer serves as the surface. Its atoms stay near their places in the lowest arrangement found in which all touch the slab, and none of the slab's moves by over about 1.8 Å. Each energy is taken against that layer alone. Whatever the equation names is added to the whole layer. Whether such a layer would form, or last at a process's temperature, isn't tested here.", "the_layer_alone_in_rev-vdW-DF2": {"copies_by_their_bonds": {"Si to 1 Nb and 1 Si": 9, "Si to 1 Si": 5, "Si to 1 Nb and 3 Si": 3, "Si to 2 Nb and 1 Si": 2, "Si to 2 Nb and 2 Si": 2, "Si to 2 Nb and 4 Si": 1, "Si to 1 Nb and 2 Si": 1, "Si to 2 Si": 1}, "contacts_of_bonding_length_between_copies": {"Si–Si": 39}, "it_rebuilds_the_face": "It moves atoms of the slab by up to about 0.9 Å."}, "known_errors": ["Against 9 binding energies of H, O and small molecules on Ru, Rh and Ir, derived from measurements, the mean absolute error was 0.33 eV (29% of the mean size) in rev-vdW-DF2, 0.49 (43%) in r²SCAN+rVV10, 0.33 (29%) in optB88-vdW and 0.29 (25%) in RPBE. In rev-vdW-DF2, all of them were too strong. RPBE's error is mostly that of NH₃ and two alkanes, which it binds too weakly or not at all. In rev-vdW-DF2, 7 differences between them of over 0.2 eV (0.61 on average) were 25% off, and 100% had the right sign. So rev-vdW-DF2 missed our pass mark (0.2 eV and 25%, with differences under 50% off and 85% right in sign). Trends between faces are barely tested. No measured case had a halogen, a precursor or a large ligand, or was on Mo or a compound.", "That check is of clean faces. Among spectators only two values were checked, water's binding among O on Ru and CO's barrier to burning among O on Rh (with 0.44 of a layer, against the measured 0.5), and the mean absolute error was 0.18 eV (20% of the mean size) in rev-vdW-DF2, 0.33 (37%) in r²SCAN+rVV10, 0.18 (21%) in optB88-vdW and 0.27 (30%) in RPBE. These are too few for a pass.", "A lower arrangement may exist. A fragment that is no step's reactant has seldom had such a start.", "Of 161 random states and tops on covered faces, a search twice as long from another seed found one lower by over 0.1 eV for 29 (18%), by 1.12 eV at most, and only a higher one for 25. It found one for 1 of the 2 that had none.", "In 14 random cases with no spin in the narrower cells, VASP's r²SCAN+rVV10 gave the saddles' heights over their two ends within 0.008 eV of this program's on average (1.0% of their mean size), and 0.04 eV at worst."], "search": "The learned potential PET-MAD relaxed 40 starts, and then 16 changes to the lowest. Another learned potential relaxed the lowest again, with more starts. DFT relaxed 3 of the proposed structures.", "reaction": "CH4(g) + H2O(g) → CH3O* + 1.5 H2(g)", "its_energy_eV": {"covered": {"r²SCAN+rVV10": -0.72, "optB88-vdW": -0.8, "RPBE": 0.12, "signs": "differ, but only by RPBE's"}, "clean": {"rev-vdW-DF2": -0.29, "r²SCAN+rVV10": -0.29, "optB88-vdW": -0.37, "RPBE": 0.45}}, "rise_from_the_clean_face_eV": {"r²SCAN+rVV10": -0.43, "optB88-vdW": -0.43, "RPBE": -0.33, "signs": "agree"}, "in_rev-vdW-DF2": {"bonded": "O to 1 Si", "bonded_on_the_clean_face": "O to 1 Nb and 1 Si", "bonds_to_the_slab_Å": {"O5–Si(l)": [1.66]}, "own_bonds_Å": {"C1–H2": 1.1, "C1–H3": 1.1, "C1–H4": 1.1, "C1–O5": 1.43}, "bader_charge_e": -0.8, "bader_charges_e": {"C1": 0.49, "H2": 0.01, "H3": 0.03, "H4": 0.01, "O5": -1.34}, "work_function_eV": {"the_layer_alone": 4.73, "with_it": 4.45}, "structure_Å": "C1 0.00 0.00 4.91; H2 -0.24 -1.07 4.80; H3 0.35 0.18 5.94; H4 -0.91 0.60 4.72; O5 1.06 0.38 4.02; Si(l) 0.98 0.11 2.39"}, "doubts": ["Some of these results are doubtful; see the notes after them."], "notes_on_the_results": {"doubts": ["CH3O* moves distant atoms of the slab or the layer by up to 1.48 Å, so its energy may include a change of the face itself.", "In rev-vdW-DF2 2 of 3 starts of CH3O* didn't stay as they were. The lowest of those moved an atom of the surface by 2.1 Å, 0.45 eV below the given state, which may be short-lived.", "The layer itself may not last. In rev-vdW-DF2 a structure of it in which a copy rose out of contact with the slab lay 0.68 eV lower, and was set aside."]}, "run_times": ["a search for a fragment's layers with the learned potential PET-MAD (120 atoms): 4,608 s on 16 vCPUs (AMD EPYC).", "anneals by molecular dynamics, and relaxations with a learned potential, and not DFT (111 atoms): 106 s on one shared H100.", "relaxations with a learned potential, and not DFT, 2 runs (111 to 116 atoms): 2 to 17 s each on one shared H100.", "rev-vdW-DF2 relaxation of a slab in our DFT code, 11 runs (111 to 116 atoms): 88 to 599 s each on 16 vCPUs (AMD EPYC, Intel Xeon).", "rev-vdW-DF2 single point on a slab in our DFT code, with a search for lower electronic states, 4 runs (111 to 116 atoms): 32 to 546 s each on 16 vCPUs (AMD EPYC, Intel Xeon).", "a search for a fragment's poses with the learned potential PET-MAD (116 atoms): 630 s on 16 vCPUs (Intel Xeon).", "r²SCAN+rVV10 single point on a slab in our DFT code, with a search for lower electronic states, 2 runs (111 to 116 atoms): 178 to 578 s each on 16 vCPUs (AMD EPYC, Intel Xeon).", "optB88-vdW single point on a slab in our DFT code, with a search for lower electronic states, 2 runs (111 to 116 atoms): 130 to 296 s each on 16 vCPUs (AMD EPYC, Intel Xeon).", "RPBE single point on a slab in our DFT code, with a search for lower electronic states, 2 runs (111 to 116 atoms): 50 to 99 s each on 16 vCPUs (AMD EPYC, Intel Xeon).", "rev-vdW-DF2 force constants of an adsorbate by finite differences in our DFT code (116 atoms): 477 s on 16 vCPUs (AMD EPYC)."]}